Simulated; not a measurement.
{"formula": "SrCrO4", "space_group": "I4_1/a", "property": "point defect", "of": {"defect": "O vacancy"}, "method": {"name": "HSE06 supercell at one k-point, with the atoms held where r²SCAN left them after a search in PBEsol, and corrected for its size", "program": "VASP 6.6.1, with our DFT code for the band gap and the permittivities, and pydefect 0.10.1 for the correction", "known_error": "Seven anion vacancies' levels were 0.5 eV from measured ones on average."}, "notes": ["Charges from +2 to 0 were calculated, in a supercell of 60 atoms whose images lie 10.3 Å apart. There, at one mean-value k-point, away from Γ, VASP relaxed six defect structures with PBEsol, and then, with r²SCAN, the best at each charge that the defect held. A relaxation stops, often at its first step in the second functional, once it is predicted to gain under 4 meV more in the first or 8 meV in the second, and that gain is counted. One that runs out of steps may have up to 50 meV left. The size correction (after Kumagai and Oba) uses a static permittivity of 8.1 to 12.0 by axis.", "Only the nearest neighbours are listed, so longer bonds may be left out.", "In such a compound of Cr, HSE06's gap may be too wide as well as too narrow, and the levels' depths err with it.", "The remaining notes are on the crystal's structure and ground state.", "In a chromate or an alkali metal's vanadate, the gap in r²SCAN can be too wide, as four were by 15 to 23% in our tests."], "caution": "Some of these results are doubtful; see the notes after them.", "structure": {"origin_choice": 2, "cell": {"a": 5.189, "c": 12.325}, "sites": [["Sr", "4a", 0, 0.25, 0.125], ["Cr", "4b", 0, 0.25, 0.625], ["O", "16f", 0.1067, 0.0101, 0.6995]], "relaxed_in": "r²SCAN", "starting_structure": "a calculated one from the Open Quantum Materials Database"}, "values": {"host_band_gap_eV": 3.85, "stable_charges": [2, 1, 0], "further_charges_may_be_stable": true, "transition_levels": [{"charges": "+2/+1", "above_valence_band_eV": 2.21, "below_conduction_band_eV": 1.64}, {"charges": "+1/0", "above_valence_band_eV": 3.45, "below_conduction_band_eV": 0.4}]}, "ground_state": {"method": "r²SCAN", "program": "our DFT code", "energy_above_hull_meV_per_atom": 14, "magnetic_order": "none"}, "notes_on_the_results": {"notes": ["VASP then ran HSE06 on three of the defect's structures and on the perfect cell, with the atoms held. Those are the states that were stable in r²SCAN or might become so, and the hybrid hasn't tested any other charge. The valence-band top is the perfect cell's highest level, moved by r²SCAN's step from its k-point to the true top, and the gap of 3.8 eV is HSE06's by our DFT code.", "As the Fermi level rises through the gap, the defect's charge goes from +2 to +1, then 0. (+2/+1) lies 2.21 eV above the valence-band top and 1.64 eV below the conduction-band bottom. (+1/0) lies 3.45 eV above the valence-band top and 0.40 eV below the conduction-band bottom. No negative state was found to be stable in the gap.", "Counting from the valence-band top, the study from r²SCAN's energies, in the same gap, has (+2/+1) at 2.21 eV; (+1/0) at 3.74 eV.", "At a charge of +2, one O atom nearby moves 2.4 Å, into the empty site (so that the vacancy is then on that atom's site), and then has 1 Cr at 1.60 Å. At a charge of +1, with one unpaired electron and 65% of the atoms' spin on one Cr, one O atom nearby moves 2.6 Å, into the empty site (so that the vacancy is then on that atom's site), and then has 1 Cr at 1.64 Å. At a charge of 0, its nearest Cr (at first 1.64 Å away) moves about 0.3 Å outwards.", "At a charge of +1, HSE06 leaves a force of 2.4 eV/Å, net of any in the perfect cell, on an atom, so that state might gain up to some tenths of an eV by relaxing.", "No run was made at a negative charge, since the search stops where PBEsol shows no level of the defect's own for more electrons, so such a state isn't ruled out.", "The remaining notes are on the crystal's structure and ground state.", "The crystal lies 14 meV per atom above another structure of this formula, a measured one (COD 9014695) in space group P2_1/c."]}, "run_times": {"this_property": ["Our DFT code, r²SCAN single point (12 atoms, 75 k-points): 6 s on 4 vCPUs (Intel Xeon 6975P-C).", "Our DFT code, HSE06 single point with band energies (12 atoms, 75 k-points, bands at 2 k-points): 30 s on 16 vCPUs (Intel Xeon).", "Our DFT code, r²SCAN single point with band energies (12 atoms, 128 k-points, bands at 4 k-points): 11 s on 4 vCPUs (Intel Xeon).", "Our DFT code, r²SCAN DFPT Γ-point phonons, permittivity and Born charges with their ground state (12 atoms, 128 k-points, further k-points of its own for the field's response): 23 s on 16 vCPUs (AMD EPYC).", "pydefect, finite-size charge corrections, 8 runs: 1 to 3 s each on 4 vCPUs, summing to 17 s.", "Its runs, timed or not, include those on the perfect crystal, and the semilocal search for the defect's structures."]}}